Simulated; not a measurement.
{"formula": "Co2Fe3Ti(PO4)6", "space_group": "R3", "property": "magnetic ground state among collinear orders", "method": {"name": "r²SCAN+U (U = 2.3 eV on Co, 2.5 eV on Fe and 1.4 eV on Ti)", "program": "dft", "known_error": "On oxides and halides with a U in our tests, it told rightly whether a magnet has a net moment or is an antiferromagnet in 158 of 184, missed measured ordered moments by 0.3 μB on average, and gave an order to 10 of 11 that really have none. Its competing phases and elements may have used any of our builds. Put on one zero, their energies agreed within 0.13 meV per atom in nine of ten, but about one magnetic run in fifty ended in another state."}, "notes": ["The moments are spins alone, and a site's is that within a sphere whose radius is about 0.4 of its atom's shortest bond.", "A label such as Co1 counts that element's sites, in the structure's order.", "In our tests on oxides, the gap in r²SCAN with a U missed measured ones by 0.5 eV on average, and was about as often too wide as too narrow."], "caution": "Some of these results are doubtful; see the notes after them.", "structure": {"cell": {"a": 8.56, "c": 20.327}, "sites": [["Co", "3a", 0, 0, -0.0005], ["Co", "3a", 0, 0, 0.4994], ["Fe", "3a", 0, 0, 0.1424], ["Fe", "3a", 0, 0, 0.353], ["Fe", "3a", 0, 0, 0.644], ["Ti", "3a", 0, 0, 0.8547], ["P", "9b", 0.0007, 0.7044, 0.2473], ["P", "9b", 0.0375, 0.369, 0.4152], ["O", "9b", 0.0056, 0.8042, 0.3096], ["O", "9b", 0.0109, 0.1947, 0.809], ["O", "9b", 0.0072, 0.83, 0.9221], ["O", "9b", 0.0209, 0.182, 0.4278], ["O", "9b", 0.1416, 0.6779, 0.8528], ["O", "9b", 0.1434, 0.4612, 0.3538], ["O", "9b", 0.1625, 0.4849, 0.7399], ["O", "9b", 0.1707, 0.684, 0.2376]], "relaxed_in": "r²SCAN+U (U = 2.3 eV on Co, 2.5 eV on Fe and 1.4 eV on Ti)", "starting_structure": "a calculated one from the Materials Project"}, "values": {"magnetic_order": "ferrimagnetic", "kind_of_order_is_decided_in_this_method": false, "net_moment_μB_per_formula_unit": 2.0, "magnetisation_T": 0.054, "site_moments_μB": {"Co1": 2.68, "Co2": 3.01, "Fe1": 4.0, "Fe2": -3.98, "Fe3": -3.96, "O1": -0.08, "O4": 0.03, "O5": 0.09, "O6": -0.07, "O7": 0.07, "O8": 0.04}, "list_of_orders": [{"order": "spins opposed in all of the Co1–Fe1 pairs at 2.95 Å, none of the Co2–Fe3 pairs at 2.96 Å, none of the Co2–Fe2 pairs at 2.96 Å and none of the Fe1–Fe2 pairs at 4.35 Å", "energy_meV_per_magnetic_atom": -0.1}, {"order": "parallel spins", "energy_meV_per_magnetic_atom": 0}, {"order": "spins opposed in none of the Co1–Fe1 pairs at 2.95 Å, all of the Co2–Fe3 pairs at 2.96 Å, all of the Co2–Fe2 pairs at 2.96 Å and none of the Fe1–Fe2 pairs at 4.35 Å", "energy_meV_per_magnetic_atom": 0.9}, {"order": "Co opposed to Fe (spins opposed in all of the Co1–Fe1 pairs at 2.95 Å, all of the Co2–Fe3 pairs at 2.96 Å, all of the Co2–Fe2 pairs at 2.96 Å and none of the Fe1–Fe2 pairs at 4.35 Å)", "energy_meV_per_magnetic_atom": 1.0}, {"order": "the ground state's order (spins opposed in none of the Co1–Fe1 pairs at 2.95 Å, all of the Co2–Fe3 pairs at 2.96 Å, all of the Co2–Fe2 pairs at 2.96 Å and all of the Fe1–Fe2 pairs at 4.35 Å)", "energy_meV_per_magnetic_atom": 6.6}]}, "ground_state": {"method": "r²SCAN+U", "program": "dft", "energy_above_hull_meV_per_atom": 39}, "notes_on_the_results": {"notes": ["By their coarse meshes of k-points, the list's energies can be several meV off.", "The magnetic order is undecided, since the runs disagree on how the lowest states rank. One of them has a net moment of 14.1 μB per formula unit, and the values are for another. Spins are parallel out to 2.90 Å, and opposed in all of the Co2–Fe3 pairs at 2.94 Å and in all of the Co2–Fe2 pairs at 2.98 Å.", "This is the lowest state found from 44 collinear starts. The list's distances and energies, per Co or Fe atom, are from rougher runs with fewer k-points, on the structure relaxed from parallel spins. With the two compared states relaxed and with the full k-points, this state lies 13.7 meV per Co or Fe atom below parallel spins. The order that is lowest in the list has no final run to set against this one, so the pattern of the opposed spins is in doubt. The list leaves out further states, from +4.4 up.", "This order ends lower than in the list, after a relaxation that strains the crystal by up to 1.1% and shifts atoms by up to 0.09 Å.", "The electrons with a U may settle in several states, and this is the lowest that a search found in this cell. The orbitals with a U have less symmetry than the starting structure, and the atoms were free to follow. A run that starts from free atoms' orbitals, with high parallel spins, ends instead in a metal. That lies 29 meV per atom above the lowest state that a search of the orbitals finds, with both on a starting guess that a learned potential had relaxed and DFT hadn't."]}}